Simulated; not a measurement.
{"formula": "Sc2Te3", "space_group": "Fddd", "property": "point defect", "of": {"defect": "interstitial Li"}, "method": {"name": "r²SCAN+rVV10 supercell at one k-point, searched from several starting structures in PBEsol, corrected for its size, and set against HSE06's band edges, with the energies of the states that are stable or nearly so from a larger supercell of 120 atoms", "program": "VASP 6.6.1, with our DFT code for the band edges and the permittivity, and pydefect 0.10.1 for the correction", "known_error": "This sort of defect wasn't checked systematically, but donors' levels deeper than 0.1 eV were 0.4 eV from measured ones on average, and anion vacancies' 0.6 eV; formation energies were 0.5 eV off for Schottky and Frenkel pairs, nearly all in halides, and a like calculation of neutral oxygen vacancies was 0.8 eV off; those tests had no larger supercell."}, "notes": ["Charges from +1 to −1 were calculated, in a supercell of 60 atoms whose images lie 11.7 Å apart. There, at one mean-value k-point, away from Γ, VASP relaxed twelve defect structures with PBEsol, and then, with r²SCAN+rVV10, the best at each charge that the defect held. A relaxation stops, often at its first step in the second functional, once it is predicted to gain under 4 meV more in the first or 8 meV in the second, and that gain is counted. One that runs out of steps may have up to 50 meV left. The size correction (after Kumagai and Oba) uses a static permittivity of 22 to 23 by axis, from our DFT code's perturbation theory with r²SCAN. That functional gives this crystal a direct gap of only 0.26 eV, so the permittivity is a rough one, from a coarse k-mesh that avoids the points of high symmetry.", "Only its likeliest places were calculated, so a lower one may have been missed. Only the nearest neighbours are listed, so longer bonds may be left out.", "The remaining notes are on the crystal's structure and ground state.", "With spin–orbit coupling a gap in r²SCAN+rVV10 is usually too narrow, so it needn't be nearer the real one than the gap without."], "caution": "Some of these results are doubtful; see the notes after them.", "values": {"host_band_gap_eV": 0.6, "stable_charges": [1, 0], "transition_levels": [{"charges": "+1/0", "above_valence_band_eV": 0.59, "below_conduction_band_eV": 0.01, "kind": "shallow donor"}], "formation_energy_with_fermi_level_at_valence_band_top_eV": {"+1": -0.45, "0": 0.14}, "formation_energy_with_fermi_level_in_mid_gap_eV": -0.15, "growth_for_these_energies": {"favours_the_defect": "most", "chemical_potentials_from_elements_at_0_K_eV": {"Li": -1.34}, "in_equilibrium_with": ["solid Sc₃Te₄ (structure by analogy)", "solid LiScTe₂ from OQMD"]}}, "structure": {"origin_choice": 2, "cell": {"a": 8.255, "b": 11.661, "c": 24.681}, "sites": [["Sc", "16g", 0.125, 0.125, 0.0428], ["Sc", "16g", 0.125, 0.125, 0.3746], ["Te", "16e", 0.378, 0.125, 0.125], ["Te", "32h", 0.1247, 0.3749, 0.5419]], "relaxed_in": "r²SCAN+rVV10", "starting_structure": "a measured one from the Crystallography Open Database"}, "ground_state": {"method": "r²SCAN+rVV10", "program": "our DFT code", "energy_above_hull_meV_per_atom": 0, "magnetic_order": "none"}, "notes_on_the_results": {"notes": ["Aligned by the mean electrostatic potential, HSE06's valence-band top lies 0.14 eV below r²SCAN+rVV10's, and its conduction-band bottom 0.22 eV above r²SCAN+rVV10's, whose gap is 0.24 eV with the supercell's settings. Spin–orbit coupling is left out, and may narrow that gap by up to a few tenths of an eV. Unless it is said below, a deep level stays put while those edges move, so its depth changes by that edge's shift.", "With r²SCAN+rVV10, VASP also relaxed the states that are stable or nearly so in a larger supercell, of 120 atoms whose images lie 16.0 Å apart, and corrected them likewise. That changed their energies by 0.00 eV at +1. The results include those changes, while the structures and any other state's energy are the first cell's. Counting from the valence-band top, the first cell alone gave (+1/0) shallow, under 0.01 eV from the conduction-band bottom by a hydrogen-like model.", "The level (+1/0) is shallow: no deeper state of its electron was found by a search that began in PBEsol, and a hydrogen-like model with a calculated band mass of 0.36 free-electron masses binds it by under 0.01 eV.", "At a charge of +1, it has 6 Te at 2.90 to 2.94 Å.", "From its element at 0 K, whatever else that would form, it costs 1.35 eV less.", "With the Fermi level less than 0.45 eV above the valence-band top its energy is below zero, so it would form until it had pushed the Fermi level back.", "Another form of this crystal is 1 meV per atom lower, so this one may be unstable to a distortion that this supercell can't hold.", "The remaining notes are on the crystal's structure and ground state.", "In r²SCAN+rVV10, a gap as narrow as this crystal's is often half the real one, or less."]}, "run_times": {"this_property": ["Our DFT code, r²SCAN single point (20 atoms, 25 k-points): 12 s on 4 vCPUs (AMD EPYC).", "Our DFT code, r²SCAN single point (20 atoms, 96 k-points): 12 s on 16 vCPUs (AMD EPYC).", "Our DFT code, r²SCAN single point with band energies, 2 runs (20 atoms, 48 k-points): 14 s (bands at 18 k-points) and 26 s (bands at 63 k-points) on 16 vCPUs (AMD EPYC).", "Our DFT code, HSE06 single point with band energies, 2 runs (20 atoms, 32 k-points): 2.6 min (bands at 4 k-points) and 3.7 min (bands at 1 k-point) on 32 vCPUs (AMD EPYC).", "Our DFT code, r²SCAN single point with band energies (20 atoms, 32 k-points, bands at 4 k-points): 3 s on one H100 GPU.", "Our DFT code, r²SCAN DFPT permittivity and Born charges with their ground state (20 atoms, 15 k-points): 76 s on one H100 GPU.", "Our DFT code, r²SCAN DFPT Γ-point phonons with their ground state (20 atoms, 15 k-points): 39 min on 16 vCPUs (AMD EPYC).", "pydefect, finite-size charge corrections, 13 runs: 2 to 3 s each on 4 vCPUs (Intel Xeon), summing to 27 s.", "Its runs, timed or not, include those on the perfect crystal, and any on an element, but not those behind its hull of competing phases."]}}